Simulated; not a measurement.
{"formula": "Sc2MgSi2", "space_group": "P4/mbm", "property": "surface energy and work function", "of": {"face": "(1 0 0)", "termination": "half a plane of Mg, with Si at 0.83 Å beneath it as cut"}, "method": {"name": "r²SCAN on a slab", "program": "dft", "known_error": "In our r²SCAN tests, work functions were 0.2 eV too low on average and up to 0.7 (37 faces of 16 crystals), and five elements' mean surface energies within 21% of measurement; compounds' are untested."}, "notes": ["The surface stress is rough: in our test on one face of a metal, it went from 0.8 to 1.9 N/m with the mesh and the thickness.", "The cut leaves half of one plane on each side, and a face that ends in a whole plane can have very different values.", "The slab is bare and stoichiometric. A learned potential (PET-OMat) chose its cut and starting positions, from which r²SCAN relaxed it. A reconstruction may have been missed, and no other thickness was tried."], "structure": {"cell": {"a": 6.882, "c": 3.935}, "sites": [["Sc", "4g", 0.1772, 0.6772, 0], ["Mg", "2b", 0, 0, 0.5], ["Si", "4h", 0.3795, 0.8795, 0.5]], "relaxed_in": "r²SCAN", "starting_structure": "a calculated one, made by putting other elements into a structure from the Materials Project or the Crystallography Open Database and relaxing it with the learned potential PET-OMat", "slab": {"atoms": 40, "thickness_A": 13.8, "surface_cell": {"a": 3.93, "b": 13.76, "gamma": 90.0}}}, "values": {"surface_energy_J_per_m2": 1.51, "work_function_eV": 4.05, "tensile_surface_stress_averaged_over_directions_N_per_m": 1.3, "outer_atoms_move_out_from_slab_middle_A": {"Mg": 0.0}}, "ground_state": {"method": "r²SCAN", "program": "dft", "energy_above_hull_meV_per_atom": 0, "magnetic_order": "none"}, "notes_on_the_results": {"notes": ["The cut breaks 14.8 Sc–Mg (3.21 Å), 14.8 Sc–Si (2.87 Å), 11.1 Sc–Sc (3.45 to 3.58 Å), 7.4 Mg–Si (2.74 Å) and 3.7 Si–Si (2.34 Å) bonds per nm², for the two new faces together.", "Another cut of this face gives 1.52 J/m², as the mean of its two sides."]}, "run_times": {"this_property": ["The learned potential PET-OMat, first guess at the structure, which DFT may not use (10 atoms): 7 s on 4 vCPUs (Intel Xeon).", "The learned potential PET-OMat, screening and relaxations of candidate slabs, 3 runs (at most 112 atoms): from 27 s (1 face) to 4.0 min (11 faces) on 16 vCPUs, summing to 5.0 min.", "r²SCAN relaxation in a fixed cell, 2 runs (40 atoms, cell with vacuum): 30 s (30 k-points, 4 steps) and 42 s (24 k-points, 6 steps) on 16 vCPUs (AMD EPYC).", "r²SCAN single point, 5 runs: from 61 s (20 atoms, 560 k-points) to 1.8 min (40 atoms, 48 k-points, cell with vacuum) on 4 vCPUs, summing to 6.9 min.", "r²SCAN relaxation in a fixed cell, 3 runs (cell with vacuum): from 39 s to 95 s (both of those: 30 atoms, 40 k-points, 5 steps) on 16 vCPUs (Intel Xeon), summing to 3.3 min.", "r²SCAN single point, 4 runs: from 11 s (10 atoms, 1,120 k-points) to 73 s (30 atoms, 84 k-points, cell with vacuum) on 16 vCPUs, summing to 3.2 min.", "Together these used 3.8 vCPU-hours.", "These runs were for 5 cuts of its faces together."]}}